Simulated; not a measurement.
{"formula": "SrCuMnTe3", "space_group": "Cmcm", "property": "orbital make-up of the electronic states", "method": {"name": "r²SCAN+rVV10, with Löwdin's projections of the states", "program": "our DFT code", "known_error": "In our tests on 61 crystals, our DFT code and VASP agreed within 0.05 eV on a centre and 1 point on a share nine times in ten, but another choice of orbitals often changes a share by 10 to 60% of itself, and typically moves a centre by 0.1 eV, or by 0.3 for an early metal's d and 0.7 for a metal's p."}, "notes": ["Our DFT code projects the states on free atoms' orbitals, made orthogonal by Löwdin's method, and our own script averages over energy, so counts and shares are approximate.", "A shell's centre is the mean energy of the middle 80% of its filled states, over all its element's atoms, and its marks are the means around their 10% and 90% points. Its count includes its share of the bonds, so a formally empty shell has one too.", "Energies are from the Fermi level, and states are counted down to −12 eV, or −17 for Te 5s and Te 5p. A shell may have gaps between its marks, so its centre is a mean and needn't be a level. Weight in a distant band can pull a mark far out, and the centre too.", "Densities of states are of both spins, and are converged to about 5%, except beside narrow peaks and in dips. Those at the Fermi level are averaged over about 0.1 eV, so beside a steep edge they take in its tail.", "The rest of the states lies in shells that aren't named, such as most elements' outer s, or in no orbital, as between the atoms. Most metals' empty p shells aren't projected on, so their neighbours' counts and shares take in part of that weight.", "The empty d shell of Sr is projected on for the shares, and not for the counts.", "The d shell of Sr is wide enough to take in part of the neighbours' states, so its weight at the Fermi level can be too high.", "These states are calculated without spin–orbit coupling, which would split Te 5p.", "The remaining notes are on the crystal's structure and ground state.", "r²SCAN+rVV10 can give a metal moments that are too large, or that the real one lacks, and can choose the wrong order."], "structure": {"cell": {"a": 4.226, "b": 13.844, "c": 10.757}, "sites": [["Sr", "4c", 0, 0.2422, 0.25], ["Cu", "4c", 0, 0.5404, 0.25], ["Mn", "4a", 0, 0, 0], ["Te", "4c", 0, 0.9326, 0.25], ["Te", "8f", 0, 0.3619, 0.5441]], "relaxed_in": "r²SCAN+rVV10", "starting_structure": "a calculated one from the Alexandria database"}, "values": {"filled_shells": {"Cu 3d": {"electrons_per_atom": 9.8, "centre_eV": -2.55, "lower_mark_eV": -3.6, "upper_mark_eV": -1.2}, "Mn 3d": {"electrons_per_atom": 5.4, "centre_eV": -3.54, "lower_mark_eV": -4.5, "upper_mark_eV": -1.8}, "Te 5s": {"electrons_per_atom": 1.9, "centre_eV": -11.23, "lower_mark_eV": -12.0, "upper_mark_eV": -8.6}, "Te 5p": {"electrons_per_atom": 4.9, "centre_eV": -2.78, "lower_mark_eV": -4.8, "upper_mark_eV": -0.7}}, "states_at_the_fermi_level_per_eV_per_atom": 0.43, "mean_states_per_eV_per_atom_in_ranges_from_the_fermi_level": {"−1.5 to 0 eV": 0.66, "−0.3 to 0 eV": 0.41, "0 to 0.3 eV": 0.43, "0 to 1.5 eV": 0.15}, "shares_at_the_fermi_level_percent": {"Te 5p": 70, "Cu 3d": 10, "Mn 3d": 9, "Sr 4d": 5, "Te 5s": 1, "the rest": 4}, "states_at_the_fermi_level_per_eV_per_atom_of_its_element": {"Sr 4d": 0.13, "Cu 3d": 0.27, "Mn 3d": 0.24, "Te 5s": 0.01, "Te 5p": 0.61}}, "ground_state": {"method": "r²SCAN+rVV10", "program": "our DFT code", "energy_above_hull_meV_per_atom": 73, "magnetic_order": "ferromagnetic"}, "notes_on_the_results": {"notes": ["Within 1.5 eV of the Fermi level the density of states, per eV and atom and averaged over about 0.1 eV, is highest (1.06) at −1.00 eV. Unaveraged, it is under 0.002, as in a gap or a very light band, from about +0.53 to +1.03 eV."]}, "run_times": {"this_property": ["Our DFT code, r²SCAN+rVV10 single point with density of states, 2 runs (12 atoms, 324 k-points, 1,536-point k-mesh for the density of states, spin-polarised): 4.7 to 4.8 min each on 16 vCPUs (Intel Xeon).", "Of these, the runs added for the analysis of the shells (methods run: r²SCAN+rVV10) used 76 vCPU-minutes.", "Of these, the runs added for the analysis of the Fermi level (methods run: r²SCAN+rVV10) used 77 vCPU-minutes.", "A calculation may also rest on runs that weren't added for it."]}}